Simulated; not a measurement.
{"formula": "Ba7MnFe6F34", "space_group": "C2/m", "property": "magnetic ground state among collinear orders", "method": {"name": "r²SCAN+U (U = 1.7 eV on Mn and 2.5 eV on Fe)", "program": "dft", "known_error": "On oxides and halides with a U in our tests, it told rightly whether a magnet has a net moment or is an antiferromagnet in 158 of 184, missed measured ordered moments by 0.3 μB on average, and gave an order to 10 of 11 that really have none. Its competing phases and elements may have used one too. Put on one zero, their energies agreed within 0.13 meV per atom in nine of ten, but about one magnetic run in fifty ended in another state."}, "notes": ["The moments are spins alone, and a site's is that within a sphere whose radius is about 0.4 of its atom's shortest bond.", "A label such as Fe1 counts that element's sites, in the structure's order.", "In our tests on five chlorides and bromides, the gap in r²SCAN with a U was up to 1.5 eV too narrow. We have tested no fluoride, whose gap may be several eV too narrow."], "caution": "Some of these results are doubtful; see the notes after them.", "structure": {"cell": {"a": 17.111, "b": 11.378, "c": 7.706, "beta": 102.04}, "sites": [["Ba", "2a", 0, 0, 0], ["Ba", "4i", 0.2636, 0, 0.131], ["Ba", "8j", 0.1415, 0.2991, 0.2956], ["Mn", "2d", 0, 0.5, 0.5], ["Fe", "4i", 0.1744, 0, 0.541], ["Fe", "8j", 0.1098, 0.2424, 0.7987], ["F", "4i", 0.1135, 0, 0.3019], ["F", "4i", 0.2521, 0, 0.7634], ["F", "4i", 0.4317, 0, 0.6865], ["F", "8j", 0.0005, 0.2056, 0.7969], ["F", "8j", 0.0846, 0.362, 0.611], ["F", "8j", 0.1086, 0.1233, 0.6105], ["F", "8j", 0.1201, 0.3689, 0.9659], ["F", "8j", 0.1338, 0.1303, 0.9956], ["F", "8j", 0.2215, 0.2603, 0.8042], ["F", "8j", 0.2392, 0.1181, 0.4558]], "relaxed_in": "r²SCAN+U (U = 1.7 eV on Mn and 2.5 eV on Fe)", "starting_structure": "a calculated one from the Materials Project"}, "values": {"magnetic_order": "ferrimagnetic", "kind_of_order_is_decided_in_this_method": false, "net_moment_μB_per_formula_unit": 5.0, "magnetisation_T": 0.079, "site_moments_μB": {"Mn": -4.15, "Fe1": -4.06, "Fe2": 4.06, "F1": -0.1, "F2": -0.1, "F4": 0.09, "F5": 0.06, "F7": 0.1, "F8": 0.08, "F9": 0.1, "F10": -0.09}, "list_of_orders": [{"order": "the ground state's order (spins opposed in all of the Fe1–Fe2 pairs at 3.70 Å, all of the Fe2–Mn pairs at 3.96 Å, none of the Fe2–Fe2 pairs at 5.13 Å and none at 5.36 Å)", "energy_meV_per_magnetic_atom": -33}, {"order": "spins opposed in all of the Fe1–Fe2 pairs at 3.70 Å, all of the Fe2–Mn pairs at 3.96 Å, all of the Fe2–Fe2 pairs at 5.13 Å and none at 5.36 Å", "energy_meV_per_magnetic_atom": -32}, {"order": "spins opposed in all of the Fe1–Fe2 pairs at 3.70 Å, all of the Fe2–Mn pairs at 3.96 Å, all of the Fe2–Fe2 pairs at 5.13 Å and all at 5.36 Å", "energy_meV_per_magnetic_atom": -32}, {"order": "Fe opposed to Mn (spins opposed in none of the Fe1–Fe2 pairs at 3.70 Å, all of the Fe2–Mn pairs at 3.96 Å, none of the Fe2–Fe2 pairs at 5.13 Å and none at 5.36 Å)", "energy_meV_per_magnetic_atom": -14.5}, {"order": "parallel spins", "energy_meV_per_magnetic_atom": 0}]}, "ground_state": {"method": "r²SCAN+U", "program": "dft", "energy_above_hull_meV_per_atom": 0}, "notes_on_the_results": {"notes": ["By their coarse meshes of k-points, the list's energies can be several meV off.", "The magnetic order is undecided, since the lowest states are too close to rank with confidence. One of them has opposed spins and no net moment, and the values are for another. Spins are opposed in all of the Fe1–Fe2 pairs at 3.70 Å and in all of the Fe2–Mn pairs at 3.95 Å. The pairs that F bridges at over 140° are Fe–F–Fe at 3.70 Å (141°), all opposed; and Fe–F–Mn at 3.95 Å (144°), all opposed.", "This is the lowest state found from 36 collinear starts. The list's distances and energies, per Mn or Fe atom, are from rougher runs with fewer k-points, on the structure relaxed from parallel spins. With the two compared states relaxed and with the full k-points, this state lies 34 meV per Mn or Fe atom below parallel spins. The list leaves out further states, from −32 up."]}}